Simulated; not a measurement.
{"material": "amorphous Ta₆₈Al₂₅Zr₇ oxide", "nominal_atomic_percent": {"Al": 7.78, "O": 68.9, "Ta": 21.15, "Zr": 2.18}, "how_its_cells_were_made": "The learned potential PET-MAD-S 1.6 cooled 6 melts of about 102 atoms (starting temperature 4200 to 4400 K) at 92 to 96 K/ps, with its pressure corrected to DFT's, to 45% of their starting temperature, and then to 300 K in a few ps. VASP, in r²SCAN+rVV10 without spin, then relaxed each glass's atoms and volume at 0 K. Springs kept the hot anions from pairing. So fast a quench leaves more disorder than a real glass has, and the composition may really crystallise or unmix.", "cell": "Number 5 of 6. One cell's values scatter about the glass's.", "atoms_in_the_cell": {"Al": 8, "O": 71, "Ta": 22, "Zr": 2}, "structure": {"method": "A learned potential's quench, last relaxed in r²SCAN+rVV10 by our DFT code.", "cubic_cell_side_angstrom": 10.952, "positions_angstrom": {"Al": [[4.98, 8.09, 5.09], [5.15, 10.4, 3.56], [10.02, 8.05, 5.25], [6.93, 8.26, 7.06], [2.67, 10.13, 1.12], [9.24, 4.6, 8.84], [10.82, 9.15, 10.74], [1.89, 9.66, 8.96]], "O": [[5.08, 7.67, 0.22], [5.71, 7.52, 8.38], [9.75, 3.89, 2.92], [8.34, 7.46, 2.07], [9.82, 7.69, 10.38], [0.34, 2.36, 1.31], [5.91, 3.76, 8.56], [0.13, 0.98, 3.66], [10.35, 4.45, 7.5], [3.78, 7.15, 4.0], [3.02, 7.9, 9.34], [6.32, 6.95, 5.85], [7.39, 9.7, 0.64], [10.57, 4.18, 5.17], [8.69, 8.34, 6.46], [0.22, 8.94, 8.72], [8.63, 2.3, 1.0], [8.4, 3.21, 8.15], [9.84, 10.62, 10.49], [1.42, 0.46, 8.71], [5.76, 9.39, 6.29], [5.39, 0.83, 7.51], [7.85, 8.82, 8.64], [1.54, 6.83, 2.97], [3.77, 5.67, 1.67], [7.8, 4.39, 5.74], [8.8, 2.08, 4.49], [5.54, 3.01, 5.83], [5.41, 9.98, 9.87], [1.73, 3.62, 6.62], [1.62, 4.39, 2.56], [2.97, 1.3, 6.28], [6.02, 8.77, 3.65], [9.19, 0.16, 2.17], [1.59, 9.58, 10.74], [3.77, 9.56, 4.61], [8.81, 6.23, 8.36], [6.47, 1.28, 1.06], [5.43, 3.73, 0.53], [1.84, 10.2, 2.7], [10.81, 7.17, 6.71], [9.28, 9.32, 4.11], [5.04, 0.75, 4.8], [3.18, 0.55, 0.1], [3.23, 2.91, 8.34], [2.02, 5.91, 7.84], [10.56, 5.79, 1.62], [5.15, 1.82, 9.81], [7.62, 1.65, 6.51], [7.8, 4.86, 1.35], [0.59, 3.09, 9.51], [10.67, 9.1, 1.6], [7.65, 1.08, 9.57], [4.4, 5.02, 6.79], [9.99, 6.65, 4.22], [2.73, 3.54, 10.93], [3.29, 3.62, 4.44], [3.8, 7.64, 6.45], [6.95, 0.18, 3.54], [4.13, 5.57, 9.72], [6.54, 2.97, 3.3], [9.77, 4.79, 10.46], [1.67, 5.6, 4.9], [2.99, 8.35, 1.56], [5.23, 5.15, 4.0], [3.14, 9.9, 7.69], [10.63, 1.91, 6.93], [4.51, 10.5, 1.91], [7.43, 6.77, 10.52], [0.71, 8.86, 4.52], [1.63, 6.04, 10.91]], "Ta": [[6.67, 2.1, 8.28], [6.4, 8.25, 10.05], [3.26, 6.85, 0.25], [8.35, 0.41, 0.25], [4.26, 10.71, 6.5], [3.17, 5.31, 3.43], [1.25, 2.15, 8.1], [0.76, 5.4, 6.56], [3.76, 6.73, 8.0], [0.04, 5.29, 3.48], [10.81, 10.12, 3.13], [6.03, 5.04, 5.63], [4.23, 3.62, 9.9], [9.29, 3.05, 6.22], [6.91, 3.25, 1.49], [9.58, 7.9, 8.26], [9.99, 2.1, 2.56], [3.55, 3.09, 6.21], [2.37, 8.4, 3.47], [6.81, 1.7, 4.7], [5.02, 0.37, 0.12], [8.94, 6.33, 0.69]], "Zr": [[0.77, 4.19, 0.37], [7.75, 9.22, 2.73]]}}, "density": {"method": "The volume that VASP's r²SCAN+rVV10 gave after the learned potential's quench.", "known_error": "It was 4% from the measured density (root mean square) in 45 oxide glasses and dense films.", "g_per_cm3": 6.97}, "thermal_conductivity": {"method": "Calculated by the harmonic theory of Allen and Feldman, in r²SCAN+rVV10 without spin, by our plane-wave PAW DFT code. That relaxed the cell's atoms again at its volume, to 0.003 eV/Å, and found its force constants by perturbation theory, at 500 eV and Γ. They were interpolated to 4×4×4 wavevectors, with the long-ranged forces of the Born charges. A mode's diffusivity sums its couplings to the others by the heat flux, and we gave that sum's delta function a Gaussian's standard deviation of 1.2 meV, which is four spacings of the lower half of the modes. The modes have Bose–Einstein statistics, and the structure is frozen at every temperature. Anharmonicity, the long free paths of sound waves, any electrons' heat and a film's interfaces are left out.", "known_error": "It usually reads low, and it failed its check on films. For about 55 bulk oxide glasses at room temperature, it gave a median 0.8 of the measured value, and 0.65 to 1.1 for eight in ten. About a quarter of those were measured as diffusivities, which we multiplied by our own heat capacities. For 19 oxide and nitride films the median was 0.8 too, but that range was 0.5 to 1.6, and it predicted the changes between one laboratory's films no better than assuming none. In–Zn and In–Ga–Zn oxides read 0.45 to 0.75, and no oxide of Hf or Zr could be checked. Other temperatures are nearly unchecked, and the cold values can be much lower still, as Si₃N₄'s was at 100 K.", "at_300_k_w_per_m_k": 0.766, "along_x_y_and_z_at_300_k_w_per_m_k": [0.809, 0.715, 0.772], "by_temperature_w_per_m_k": {"100 K": 0.349, "150 K": 0.499, "200 K": 0.614, "250 K": 0.701, "300 K": 0.766, "400 K": 0.851, "500 K": 0.901, "600 K": 0.933}}, "dielectric_response": {"method": "Perturbation theory in r²SCAN+rVV10 by our DFT code, on a shifted 2×2×2 mesh, with the ions' part from the harmonic modes at Γ. One soft mode can dominate that part in a cell.", "known_error": "These weren't themselves checked against measurements. In 356 oxide cells both constants were a median 2% above those of a method in VASP, whose static constant erred by about 25% against measured oxides. That one was 1.6 to 1.8 times too high for five of nine films with much La or Zr, and only 0.4 to 0.6 of the four highest measured constants, those of Nb₂O₅, SrTa₂O₆, LaLuO₃ and a bismuth borate.", "electronic_dielectric_constant": 4.15, "static_dielectric_constant": 19.7, "mean_born_charges_e": {"Al": 3.26, "O": -2.38, "Ta": 5.97, "Zr": 5.64}}, "run_times": ["r²SCAN+rVV10 relaxation, perturbation theory with a field and Allen–Feldman sums in our DFT code (103 atoms): 630 s on 16 vCPUs (AMD EPYC)."]}